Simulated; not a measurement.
{"reaction": "Zr(MeCp)2Me(OMe) + NH3 → Zr(MeCp)2Me(NH2) + MeOH", "what": "Exchange of OMe in methoxo(methyl)bis(methylcyclopentadienyl)zirconium with NH3, in the gas", "ligands": {"MeCp": "methylcyclopentadienyl", "Me": "methyl", "OMe": "methoxo", "NH2": "amido"}, "about": "Each species is calculated as one uncharged molecule in vacuum, in its lowest form found, whatever its form in a real solid, liquid or vapour. Molecules are chosen to fill series, and some have never been made.", "series": ["Exchange of OMe in Zr(MeCp)2Me(OMe) with a co-reactant, in the gas"], "method": {"program": "The DFT code, in Gaussian basis sets, with all electrons and scalar relativity (X2C).", "structures": "Shapes, conformers and spins were searched with the learned potential OrbMol-v2. The lowest few of each spin were then relaxed in PBE0-D3(BJ), which also gave the harmonic vibrations. That used x2c-TZVPPall on C and H, and the energies' basis on other atoms.", "energies": "Single points on those structures, each with a search for lower electronic states, in x2c-TZVPPall (quadruple zeta from K on) with added diffuse functions, and with no counterpoise correction. Open shells are unrestricted, and so is a singlet where that lowers it. Each species has the spin that is lowest in ωB97M-V, which is the main method. ωB97M(2) is a double hybrid.", "CCSD(T)": "On restricted Hartree–Fock orbitals, in x2c-TZVPPall, plus MP2's change on going to x2c-QZVPPall with added diffuse functions. Hf to Hg instead have cc-pwCVTZ-PP and cc-pwCVQZ-PP, with core potentials. The valence is correlated, with any shells just under it, and the rest is frozen. It isn't extrapolated to a complete basis.", "thermal_terms": "An ideal gas at 1 bar, of rigid rotors with PBE0-D3(BJ)'s unscaled harmonic vibrations. The entropy of modes under about 100 cm⁻¹ is damped by Grimme's formula. Only one conformer counts, so entropies and free energies of floppy molecules are rough. All the methods share these terms, and the spin–orbit shift.", "charges_and_bond_orders": "Intrinsic charges and spin populations come from the DFT code's own form of intrinsic atomic orbitals, and bond orders are Wiberg–Mayer indices in similar orbitals.", "spin_orbit_coupling": "Its shift is that of self-consistent two-component PBE0, in a triple-zeta basis with spin–orbit core potentials on heavy atoms. A light degenerate radical has its first-order lowering instead, and a free F, Cl or Br atom has its hydride's shift plus that lowering (an atom's from the DFT code's built-in PBE atom)."}, "check_against_measurements": "This reaction counts as unchecked, as the check had too few cases like it. On 30 measured exchange enthalpies (nearly all the mean, per ligand, of replacing all of a centre's halides, methyls or hydrides with HF or water), ωB97M-V is off by a mean of 5 kJ/mol (11%), and passes the marks that were set beforehand.", "check_of_the_search": "Of 139 random reactions that were searched again, with 2.5 times the effort and other random starts, 0 of 263 species and 2 of 32 saddles came out over 4 kJ/mol lower. The largest fall in a barrier was 41 kJ/mol (13%). The reaction enthalpies moved by a mean of 0.1 kJ/mol (0.04%). That leaves out 1 whose repeat hadn't ended.", "products_less_reactants": {"enthalpy_at_298_K_kJ_per_mol": {"ωB97M-V": 66.4, "PBE0-D3(BJ)": 65.2, "r²SCAN-D4": 68.9, "ωB97M(2)": 66.6, "CCSD(T)": 65.1}, "agreement": "The 5 values agree on its sign. They span 4 kJ/mol, or 6% of ωB97M-V's.", "its_parts_kJ_per_mol": {"ωB97M-V electronic energy": 67.0, "spin–orbit shift": 0.0, "PBE0-D3(BJ) zero-point energy": 3.1, "heating to 298 K": -3.6}, "PBE0-D3(BJ)_entropy_at_298_K_J_per_mol_K": 7, "ωB97M-V_Gibbs_energy_at_1_bar_kJ_per_mol": {"298 K": 64, "500 K": 61, "700 K": 56}, "D3(BJ)_dispersion's_part_of_PBE0's_value_kJ_per_mol": 2.6}, "barrier": {"path": "One step, in the reactant's spin, in which one molecule of the co-reactant binds to the centre, and passes a hydrogen to the leaving ligand's donor atom. No other mechanism was searched, and one may be faster. Any complex of the two reactants isn't calculated here. Where a Lewis acid meets a base such as NH3 or H2O, the barrier from their complex can be higher by 100 kJ/mol or more.", "search": "It's the lowest found in 32 tries with the learned potential OrbMol-v2, refined in ωB97M-V. Only the potential's own saddle, which lies close by, was followed downhill to both sides.", "check_against_measurements": "This kind of step is unchecked, as the check had no such case. A check on 9 measured activation energies (of β-hydride elimination from alkyls of B, Al and Ga, and of the decay of SiH4, Si2H6 and GeH4) missed its marks, as only 5 gave a saddle in PBE0. With ωB97M-V added for such saddles, 9 of the same cases give one, and ωB97M-V is off by a mean of 10 kJ/mol (6.3%), and most on Si2H6, whose saddle lies under its products. Its changes between like molecules are 83% off, and too few are clear for a verdict.", "notes": ["PBE0-D3(BJ) gave no saddle here that could be followed down to both sides, so for this barrier the structures and vibrations of the saddle and the reactants are ωB97M-V's.", "In enthalpy the saddle lies below the separate products, so parting those takes more than this barrier."], "from_the_separate_reactants_to_the_saddle_without_tunnelling": {"enthalpy_at_298_K_kJ_per_mol": {"ωB97M-V": 63.5, "PBE0-D3(BJ)": 60.6, "r²SCAN-D4": 60.5, "ωB97M(2)": 64.1, "CCSD(T)": 60.5}, "agreement": "The 5 values agree on its sign. They span 4 kJ/mol, or 6% of ωB97M-V's.", "its_parts_kJ_per_mol": {"ωB97M-V electronic energy": 65.4, "spin–orbit shift": 0.0, "ωB97M-V zero-point energy": 4.5, "heating to 298 K": -6.4}, "ωB97M-V_entropy_at_298_K_J_per_mol_K": -175, "ωB97M-V_Gibbs_energy_at_1_bar_kJ_per_mol": {"298 K": 116, "500 K": 151, "700 K": 187}, "D3(BJ)_dispersion's_part_of_PBE0's_value_kJ_per_mol": -17.8}, "saddle_in_ωB97M-V_with_PBE0's_charges_and_orders": {"imaginary_wavenumber_cm⁻¹": 201, "breaking": [{"bond": "N–H", "length_Å": 1.485, "order": 0.3}, {"bond": "Zr–O", "length_Å": 2.288, "order": 0.37}], "forming": [{"bond": "O–H", "length_Å": 1.06, "order": 0.54}, {"bond": "Zr–N", "length_Å": 2.321, "order": 0.56}], "moving_hydrogen's_intrinsic_charge_e": 0.35, "centre's_intrinsic_charge_e": 1.32, "atoms_Å": "Zr 0.000 0.000 0.000; C -1.315 -1.428 -1.660; C -1.714 -1.863 -0.369; C -3.084 -1.764 0.231; C -0.588 -2.461 0.228; C 0.503 -2.369 -0.664; C 0.039 -1.747 -1.845; H -1.943 -0.927 -2.379; H -3.033 -1.804 1.319; H -3.716 -2.586 -0.107; H -3.580 -0.833 -0.041; H -0.559 -2.891 1.215; H 1.503 -2.725 -0.477; H 0.623 -1.534 -2.725; C 1.001 2.221 -0.777; C 1.628 1.957 0.453; C 1.529 2.796 1.689; C 2.405 0.784 0.281; C 2.255 0.339 -1.046; C 1.363 1.218 -1.703; H 0.337 3.050 -0.963; H 2.410 3.431 1.795; H 1.455 2.182 2.586; H 0.654 3.443 1.648; H 3.006 0.315 1.042; H 2.730 -0.526 -1.478; H 1.035 1.151 -2.728; C 0.756 -0.740 2.074; H 1.165 0.066 2.690; H -0.055 -1.198 2.648; H 1.544 -1.494 1.973; C -1.553 1.322 2.929; O -1.360 0.922 1.592; H -0.854 0.782 3.565; H -2.570 1.094 3.254; H -1.377 2.393 3.048; N -1.779 1.318 -0.695; H -1.859 1.397 0.786; H -1.609 2.150 -1.241; H -2.577 0.866 -1.123"}}, "rates": {"method": "Transition-state theory for this one path, with no tunnelling or recrossing, for a free precursor molecule in 100 Pa of the co-reactant. It's capped where the step or its reverse would outrun the collisions of hard spheres 5 Å across. Where the two bind by over about 90 kJ/mol, most of the precursor can be held as their complex, and reacts more slowly than this. It's the forward rate alone, in the high-pressure limit, so a small molecule at a reactor's pressure can be far slower, and a surface far faster. The rates aren't checked against measurements, and an error of 10 kJ/mol changes one 8-fold at 300 °C. The methods share their entropies, whose error can be tenfold too, and isn't in the spread.", "200 °C": {"log10_of_the_rate_per_s": {"ωB97M-V": -6.2, "PBE0-D3(BJ)": -5.9, "r²SCAN-D4": -5.9, "ωB97M(2)": -6.3, "CCSD(T)": -5.9}, "spread_across_methods_in_powers_of_ten": 0.4, "in_ωB97M-V": {"set_by": "the saddle", "ΔH_kJ_per_mol": 63, "log10_of_the_prefactor_of_exp(−ΔH/RT)_per_s": 0.8}}, "300 °C": {"log10_of_the_rate_per_s": {"ωB97M-V": -4.9, "PBE0-D3(BJ)": -4.6, "r²SCAN-D4": -4.6, "ωB97M(2)": -5.0, "CCSD(T)": -4.6}, "spread_across_methods_in_powers_of_ten": 0.3, "in_ωB97M-V": {"set_by": "the saddle", "ΔH_kJ_per_mol": 64, "log10_of_the_prefactor_of_exp(−ΔH/RT)_per_s": 0.9}}, "400 °C": {"log10_of_the_rate_per_s": {"ωB97M-V": -4.0, "PBE0-D3(BJ)": -3.8, "r²SCAN-D4": -3.8, "ωB97M(2)": -4.0, "CCSD(T)": -3.8}, "spread_across_methods_in_powers_of_ten": 0.3, "in_ωB97M-V": {"set_by": "the saddle", "ΔH_kJ_per_mol": 65, "log10_of_the_prefactor_of_exp(−ΔH/RT)_per_s": 1.0}}}, "species": [{"species": "Zr(MeCp)2Me(OMe)", "name": "methoxo(methyl)bis(methylcyclopentadienyl)zirconium", "formula": "C14H20OZr", "spin": "singlet", "starts_relaxed": {"by the learned potential": 32, "by DFT, until clearly higher": 2}, "in_PBE0-D3(BJ)": {"bonds_to_the_centre": [{"ligand": "MeCp", "count": 1, "binds": "by 5 of its 5 possible donor atoms", "distances_Å": {"Zr–C": [2.515, 2.541, 2.551, 2.553, 2.57]}, "sum_of_those_bonds'_orders": 1.12, "ligand's_intrinsic_charge_e": -0.31}, {"ligand": "MeCp", "count": 1, "binds": "by 5 of its 5 possible donor atoms", "distances_Å": {"Zr–C": [2.51, 2.522, 2.533, 2.543, 2.562]}, "sum_of_those_bonds'_orders": 1.15, "ligand's_intrinsic_charge_e": -0.29}, {"ligand": "Me", "count": 1, "distances_Å": {"Zr–C": 2.281}, "bond_order": 0.82, "relaxed_force_constant_N_per_m": 157, "ligand's_intrinsic_charge_e": -0.38}, {"ligand": "OMe", "count": 1, "distances_Å": {"Zr–O": 1.939}, "bond_order": 0.98, "relaxed_force_constant_N_per_m": 307, "ligand's_intrinsic_charge_e": -0.36}], "angles_degrees": {"C–Zr–MeCp": [103], "C–Zr–O": [98], "MeCp–Zr–MeCp": [130], "MeCp–Zr–O": [108, 109]}, "centre's_charge_e": {"intrinsic": 1.34, "Bader": 2.21}, "dipole_moment_D": 1.72, "highest_filled_level_eV": -6.19, "orbital_gap_eV": 5.75, "zero_point_energy_kJ_per_mol": 790.4, "entropy_at_298_K_J_per_mol_K": 577, "strongest_harmonic_infrared_bands_[cm⁻¹,km/mol]": [[807, 157], [821, 82], [1215, 386], [2982, 122], [3051, 101]], "atoms_Å": "Zr 0.000 0.000 0.000; C -1.431 -0.996 -1.813; C -2.045 -1.429 -0.616; C -3.398 -1.047 -0.125; C -1.136 -2.287 0.027; C 0.014 -2.426 -0.788; C -0.175 -1.641 -1.933; H -1.876 -0.330 -2.538; H -3.427 -1.022 0.964; H -4.147 -1.767 -0.466; H -3.692 -0.063 -0.493; H -1.287 -2.750 0.991; H 0.884 -3.021 -0.556; H 0.518 -1.530 -2.752; C 0.318 2.400 -0.744; C 1.297 2.195 0.251; C 1.376 2.875 1.575; C 2.206 1.238 -0.252; C 1.796 0.862 -1.546; C 0.619 1.578 -1.851; H -0.534 3.058 -0.658; H 2.086 3.707 1.542; H 1.710 2.190 2.356; H 0.408 3.277 1.873; H 3.069 0.859 0.273; H 2.295 0.152 -2.186; H 0.056 1.518 -2.769; C 1.390 -0.980 1.521; H 1.765 -0.230 2.225; H 0.830 -1.722 2.096; H 2.258 -1.485 1.087; C -2.056 1.685 1.907; O -1.277 0.758 1.247; H -1.771 1.747 2.964; H -3.118 1.415 1.863; H -1.949 2.688 1.473"}}, {"species": "NH3", "name": "ammonia", "formula": "H3N", "smiles": "N", "spin": "singlet"}, {"species": "Zr(MeCp)2Me(NH2)", "name": "amido(methyl)bis(methylcyclopentadienyl)zirconium", "formula": "C13H19NZr", "spin": "singlet", "starts_relaxed": {"by the learned potential": 32, "by DFT, until clearly higher": 2}, "in_PBE0-D3(BJ)": {"bonds_to_the_centre": [{"ligand": "MeCp", "count": 1, "binds": "by 5 of its 5 possible donor atoms", "distances_Å": {"Zr–C": [2.502, 2.508, 2.533, 2.538, 2.56]}, "sum_of_those_bonds'_orders": 1.17, "ligand's_intrinsic_charge_e": -0.28}, {"ligand": "MeCp", "count": 1, "binds": "by 5 of its 5 possible donor atoms", "distances_Å": {"Zr–C": [2.496, 2.526, 2.53, 2.553, 2.58]}, "sum_of_those_bonds'_orders": 1.16, "ligand's_intrinsic_charge_e": -0.29}, {"ligand": "Me", "count": 1, "distances_Å": {"Zr–C": 2.286}, "bond_order": 0.8, "relaxed_force_constant_N_per_m": 155, "ligand's_intrinsic_charge_e": -0.39}, {"ligand": "NH2", "count": 1, "distances_Å": {"Zr–N": 2.058}, "bond_order": 1.05, "relaxed_force_constant_N_per_m": 276, "ligand's_intrinsic_charge_e": -0.32}], "angles_degrees": {"C–Zr–MeCp": [103, 104], "C–Zr–N": [98], "MeCp–Zr–MeCp": [133], "MeCp–Zr–N": [106, 107]}, "centre's_charge_e": {"intrinsic": 1.29, "Bader": 2.16}, "dipole_moment_D": 1.29, "highest_filled_level_eV": -6.47, "orbital_gap_eV": 6.1, "zero_point_energy_kJ_per_mol": 748.9, "entropy_at_298_K_J_per_mol_K": 538, "strongest_harmonic_infrared_bands_[cm⁻¹,km/mol]": [[474, 112], [808, 159], [820, 69], [1550, 73], [3048, 66]], "atoms_Å": "Zr 0.000 0.000 0.000; C -1.076 0.926 -2.098; C -0.976 -0.465 -2.321; C -0.181 -1.139 -3.387; C -1.822 -1.098 -1.383; C -2.435 -0.110 -0.590; C -1.969 1.149 -1.031; H -0.536 1.688 -2.639; H -0.821 -1.425 -4.225; H 0.593 -0.480 -3.783; H 0.303 -2.044 -3.016; H -1.966 -2.163 -1.289; H -3.133 -0.286 0.214; H -2.253 2.110 -0.630; C -0.921 0.834 2.200; C -0.016 -0.179 2.574; C -0.344 -1.413 3.340; C 1.276 0.261 2.196; C 1.168 1.544 1.628; C -0.195 1.897 1.611; H -1.989 0.807 2.357; H -0.240 -1.229 4.413; H 0.317 -2.238 3.077; H -1.371 -1.734 3.159; H 2.188 -0.303 2.326; H 1.976 2.138 1.233; H -0.606 2.822 1.238; C 0.282 -2.246 0.323; H 1.187 -2.429 0.911; H 0.420 -2.741 -0.643; H -0.552 -2.741 0.829; N 1.733 0.368 -1.047; H 2.629 0.600 -0.646; H 1.838 0.332 -2.050"}}, {"species": "MeOH", "name": "methanol", "formula": "CH4O", "smiles": "CO", "spin": "singlet"}], "run_times": ["search over shapes, conformers and spins, with the learned potential OrbMol-v2, 4 runs (4 to 36 atoms): 11 to 435 s each on 4 vCPUs (AMD EPYC).", "PBE0-D3(BJ) relaxations and vibrations, in the DFT code, 2 runs (34 to 36 atoms): 672 to 787 s each on 16 vCPUs (AMD EPYC).", "single points in four functionals, with PBE0's charges and bond orders, in the DFT code, 4 runs (34 to 40 atoms): 321 to 355 s each on 16 vCPUs (AMD EPYC).", "PBE0-D3(BJ) relaxations and vibrations, in the DFT code, 2 runs (4 to 6 atoms): 7 to 16 s each on 4 vCPUs (AMD EPYC).", "single points in four functionals, with PBE0's charges and bond orders, in the DFT code, 3 runs (4 to 6 atoms): 7 to 20 s each on 4 vCPUs (AMD EPYC).", "PBE0 single points without and with spin–orbit coupling, in the DFT code, 4 runs (34 to 40 atoms): 43 to 52 s each on 16 vCPUs (AMD EPYC).", "CCSD(T) in a triple-zeta basis, and MP2 in a quadruple-zeta one, in the DFT code, 3 runs (36 to 40 atoms): 143 to 239 s each on one H100.", "PBE0 single points without and with spin–orbit coupling, in the DFT code, 3 runs (4 to 6 atoms): 3 to 7 s each on 4 vCPUs (AMD EPYC).", "CCSD(T) in a triple-zeta basis, and MP2 in a quadruple-zeta one, in the DFT code, 3 runs (4 to 6 atoms): 3 to 5 s each on 4 vCPUs (AMD EPYC).", "CCSD(T) in a triple-zeta basis, and MP2 in a quadruple-zeta one, in the DFT code (34 atoms): 129 s on one H200.", "search for the saddle point, with the learned potential OrbMol-v2 (40 atoms): 1,785 s on 4 vCPUs (AMD EPYC).", "PBE0-D3(BJ) saddle search and vibrations, in the DFT code (40 atoms): 466 s on 16 vCPUs (AMD EPYC).", "ωB97M-V saddle search, relaxations and vibrations, in the DFT code (40 atoms): 726 s on 32 vCPUs (AMD EPYC)."]}